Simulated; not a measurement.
{"solid": "Hf4Al3", "about": "A crystal that was calculated as a possible film or rival in conductors' atomic layer deposition. It may be unstable, or no solid at these temperatures. It was relaxed from a database's structure, with no shaking. No other forms were searched, so this needn't be the lowest or the usual one.", "method": "Plane-wave PAW DFT, with no Hubbard U or spin–orbit coupling. rev-vdW-DF2 made the structures, and the other functionals are single points on those. Each energy had a search for lower electronic states, and is extrapolated to no smearing. optB88-vdW is close kin to rev-vdW-DF2, so their agreement shows little, and RPBE has no dispersion, which leaves layered and molecular crystals strained or unbound. Every functional's thermal terms come from rev-vdW-DF2's harmonic phonons (by phonopy), at a fixed volume, with no electronic, magnetic or configurational entropy. Melting, sublimation and other changes of phase are ignored.", "lab_check": "Against 26 measured enthalpies of formation of silicides and aluminides, the mean absolute error was 0.032 eV an atom (5.9% of the mean size) in rev-vdW-DF2, 0.046 (8.6%) in r²SCAN+rVV10, 0.049 (9.1%) in optB88-vdW and 0.026 (4.8%) in RPBE. In rev-vdW-DF2, 226 differences between them of over 0.1 eV an atom (0.29 on average) were 15% off, and 100% had the right sign. So rev-vdW-DF2 met our pass mark (0.07 eV an atom and 15%, with differences under 50% off and 85% right in sign). Other solids weren't checked.", "formation_in_eV_an_atom": {"from": "solid Hf and solid Al", "static_energy": {"rev-vdW-DF2": -0.39, "r²SCAN+rVV10": -0.451, "optB88-vdW": -0.386, "RPBE": -0.387}, "agreement_on_that": "The methods agree on the sign, and range over 0.07 eV an atom, or 16% of their mean.", "enthalpy_at_298_K": {"rev-vdW-DF2": -0.388, "r²SCAN+rVV10": -0.449, "optB88-vdW": -0.384, "RPBE": -0.385}, "free_energy_at_200_°C": {"rev-vdW-DF2": -0.37, "r²SCAN+rVV10": -0.43, "optB88-vdW": -0.365, "RPBE": -0.367}, "free_energy_at_300_°C": {"rev-vdW-DF2": -0.365, "r²SCAN+rVV10": -0.426, "optB88-vdW": -0.361, "RPBE": -0.363}, "free_energy_at_400_°C": {"rev-vdW-DF2": -0.361, "r²SCAN+rVV10": -0.422, "optB88-vdW": -0.357, "RPBE": -0.358}}, "in_rev-vdW-DF2": {"space_group": "P6/mmm (191)", "volume_in_Å³_an_atom": 18.99, "shortest_distances_in_Å": {"Al–Al": 2.668, "Al–Hf": 3.012, "Hf–Hf": 2.596}, "structure": {"cell": {"a_Å": 5.336, "b_Å": 5.336, "c_Å": 5.389, "alpha": 90.0, "beta": 90.0, "gamma": 120.0}, "fractional_positions": "Hf 0.0000 0.0000 0.2592; Hf 0.0000 0.0000 0.7408; Hf 0.3333 0.6667 0.5000; Hf 0.6667 0.3333 0.5000; Al 0.5000 0.0000 0.0000; Al 0.0000 0.5000 0.0000; Al 0.5000 0.5000 0.0000"}, "phonons": {"atoms_in_the_supercell": 42, "highest_in_cm⁻¹_with_no_LO–TO_splitting": 411, "zero_point_energy_in_eV_an_atom": 0.033, "entropy_at_298_K_in_J/K_a_mole_of_formula_units": 233.7}}, "run_times": ["rev-vdW-DF2 relaxation of a crystal (7 atoms): 24 s on 16 vCPUs (Intel Xeon).", "rev-vdW-DF2 single point, with a search for lower electronic states (7 atoms): 31 s on 16 vCPUs (Intel Xeon).", "r²SCAN+rVV10 single point, with a search for lower electronic states (7 atoms): 32 s on 16 vCPUs (AMD EPYC).", "optB88-vdW single point, with a search for lower electronic states (7 atoms): 34 s on 16 vCPUs (Intel Xeon).", "RPBE single point, with a search for lower electronic states (7 atoms): 25 s on 16 vCPUs (Intel Xeon).", "rev-vdW-DF2 forces for phonopy's finite displacements, in the DFT code (42 atoms): 75 s on 16 vCPUs (AMD EPYC)."]}